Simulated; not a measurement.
{"formula": "BaLaAu2Zn2", "space_group": "P-3m1", "property": "Bader charges", "method": {"name": "r²SCAN, with Bader's analysis of the density", "program": "our DFT code", "known_error": "In our tests on over 100 crystals, our DFT code's and VASP's mean charges of an element differed by 0.01 e in the median, and by about 0.3 e at most, in perchlorates, where our DFT code's match a calculation with all the electrons."}, "notes": ["A Bader charge is not an oxidation state: in a salt it's usually smaller, and in an alloy it also counts how the atoms share the space.", "Our own script averages the atoms' charges, and gives any maximum of the density on a bond between two like atoms of a non-metal or metalloid to those atoms.", "Electrons between the atoms, as in an electride, count as an atom's unless the density has a maximum there.", "The values leave out spin–orbit coupling."], "values": {"mean_charges_e": {"Ba": 1.27, "La": 1.55, "Au": -1.3, "Zn": -0.11}, "mean_basin_volumes_Å3": {"Ba": 28.8, "La": 22.1, "Au": 31.4, "Zn": 20.2}}, "structure": {"cell": {"a": 4.618, "c": 8.345}, "sites": [["Ba", "1a", 0, 0, 0], ["La", "1b", 0, 0, 0.5], ["Au", "2d", "1/3", "2/3", 0.2833], ["Zn", "2d", "1/3", "2/3", 0.7207]], "relaxed_in": "r²SCAN", "starting_structure": "a calculated one from the Alexandria database"}, "ground_state": {"method": "r²SCAN", "program": "our DFT code", "energy_above_hull_meV_per_atom": 1, "magnetic_order": "none"}, "run_times": {"this_property": ["Our DFT code, r²SCAN single point with Bader charges (6 atoms, 726 k-points): 18 s on 4 vCPUs (AMD EPYC)."]}}